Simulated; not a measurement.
{"formula": "TiFeNiZn", "space_group": "F-43m", "property": "magnetic ground state among collinear orders", "method": {"name": "r²SCAN", "program": "dft", "known_error": "On metals of V to Ni other than oxides and halides in our tests, it told rightly whether a magnet has a net moment or is an antiferromagnet in 82 of 96, made strong magnets' net moments 14% too large on average, and gave moments to 13 of 22 that have no magnetic order. Its competing phases and elements may have used any of our builds. Put on one zero, their energies agreed within 0.13 meV per atom in nine of ten, but about one magnetic run in fifty ended in another state."}, "notes": ["The moments are spins alone, and a site's is that within a sphere whose radius is about 0.4 of its atom's shortest bond.", "r²SCAN puts the magnetic metals Cr, Fe and Co too low in energy beside many of their compounds, so one that has been made can seem unstable, most of all where that element is among its competing phases.", "Plain r²SCAN's moments in the antiferromagnetic metals that we tested were about right where the measured ones are large, but 1 to 2 μB too high where those are about 2 μB or less. Plain r²SCAN also gives moments, small or large, to many metals that have no magnetic order."], "caution": "Some of these results are doubtful; see the notes after them.", "structure": {"cell": {"a": 5.853}, "sites": [["Ti", "4a", 0, 0, 0], ["Fe", "4c", 0.25, 0.25, 0.25], ["Ni", "4d", 0.75, 0.75, 0.75], ["Zn", "4b", 0.5, 0.5, 0.5]], "relaxed_in": "r²SCAN", "starting_structure": "a calculated one from the Open Quantum Materials Database"}, "values": {"magnetic_order": "antiferromagnetic", "kind_of_order_is_decided_in_this_method": true, "net_moment_μB_per_formula_unit": 0.0, "site_moments_μB": {"Fe": [2.11, -2.11], "Ni": [0.34, -0.34]}, "list_of_orders": [{"order": "the ground state's order (spins opposed in 2/3 of the Fe–Fe pairs at 4.14 Å and none at 5.86 Å)", "energy_meV_per_magnetic_atom": -36}, {"order": "spins opposed in 2/3 of the Fe–Fe pairs at 4.14 Å and 1/3 at 5.86 Å", "energy_meV_per_magnetic_atom": -29}, {"order": "spins opposed in half of the Fe–Fe pairs at 4.14 Å and all at 5.86 Å (1.5 μB on Fe)", "energy_meV_per_magnetic_atom": -19.9}, {"order": "parallel spins on Fe with Ti opposed", "energy_meV_per_magnetic_atom": 0}]}, "ground_state": {"method": "r²SCAN", "program": "dft", "energy_above_hull_meV_per_atom": 109}, "notes_on_the_results": {"notes": ["By their coarse meshes of k-points, the list's energies can be several meV off.", "Spins are opposed in 2/3 of the Fe–Fe pairs at 4.14 Å and in none at 5.85 Å. The spins form alternating (100) layers, 2.9 Å apart.", "This is the lowest state found from nine collinear starts. The list's distances and energies, per Fe, are from rougher runs with fewer k-points, on the structure relaxed from parallel spins. With the two compared states relaxed and with the full k-points, this state lies 51 meV per Fe below the state whose large Fe spins are parallel. The list leaves out the state without moments, which lies at +60.", "In its magnetic order, a distortion strains the crystal by up to 1.8%, which is averaged out in the structure that is given."]}}